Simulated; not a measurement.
{"formula": "PtAuF6", "space_group": "C2/c", "property": "band gap", "method": {"name": "HSE06, without phonons or spin–orbit coupling, but for the values that name the coupling", "program": "dft", "known_error": "We have no test on such magnets, and in our tests on 44 magnetic insulators of 3d metals HSE06 missed the measured gap by 0.7 eV on average."}, "notes": ["That is with the moments along c, and is only an estimate, since a magnet's band edges may be other states in the two methods.", "Coordinates of k are in the reciprocal axes of the conventional cell.", "The remaining notes are on the crystal's structure and ground state.", "r²SCAN can choose the wrong magnetic order, or give one to a crystal that really has none."], "caution": "The crystal's structure or ground state is in some doubt; see the notes after the results.", "structure": {"cell": {"a": 9.274, "b": 6.351, "c": 8.252, "beta": 96.72}, "sites": [["Pt", "4c", 0.25, 0.25, 0], ["Au", "4e", 0, 0.0134, 0.25], ["F", "8f", 0.0794, 0.305, 0.1082], ["F", "8f", 0.1473, 0.3067, 0.7867], ["F", "8f", 0.1635, 0.0279, 0.4555]], "relaxed_in": "r²SCAN", "starting_structure": "a calculated one from the Alexandria database"}, "values": {"band_gap_eV": 2.0, "gap_type": "direct", "valence_top_at": "zone-boundary point k = (1, 0, 0)", "conduction_bottom_at": "zone-boundary point k = (1, 0, 0)", "least_direct_gap_eV": 2.0, "band_gap_with_spin_orbit_eV": 1.99, "sizes_of_the_largest_moments_within_atomic_spheres_μB": {"Au": 0.62}}, "ground_state": {"method": "r²SCAN", "program": "dft", "energy_above_hull_meV_per_atom": 75, "band_gap_eV": 0.46, "band_gap_with_spin_orbit_eV": 0.45, "magnetic_order": "ferromagnetic", "kind_of_order_is_decided_in_this_method": false}, "notes_on_the_results": {"notes": ["Both edges belong to the minority spin.", "The gap with spin–orbit coupling is HSE06's, less the 0.01 eV that the coupling takes from the gap in r²SCAN on this structure.", "The coupling changes the ground state's gap by at most a third, and on average narrows its direct gaps by under a third of the least one, so the bands are taken not to be inverted by it.", "The remaining notes are on the crystal's structure and ground state.", "Started from a learned potential's guess instead, DFT relaxes the crystal into another form, with space group Cccm and 14.77 Å³ per atom, which is 25 meV per atom lower.", "The crystal lies 75 meV per atom above another structure of this formula, one built by analogy with a form of CuPtF₆, in space group P-1.", "The magnetic order is undecided, since the lowest states are too close to rank with confidence.", "The gap depends on the order: in r²SCAN and on the same k-points, another state, with opposed spins and no net moment, has a gap that is 0.08 eV wider."]}, "run_times": {"this_property": ["HSE06 single point with band energies (16 atoms, 36 k-points, bands at 4 k-points, spin-polarised): 41 s on 16 vCPUs (AMD EPYC)."]}}